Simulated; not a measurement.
{"formula": "InAlAs2", "space_group": "I-42d", "property": "point defect", "of": {"defect": "In on Al's site"}, "method": {"name": "DD-RSH-CAM supercell at one k-point, with the atoms held where r²SCAN+rVV10 left them after a search in PBEsol, and corrected for its size", "program": "VASP 6.6.1, with our DFT code for the band gap and the permittivities, and pydefect 0.10.1 for the correction", "known_error": "This sort of defect wasn't checked systematically, but donors' levels deeper than 0.1 eV were 0.4 eV from measured ones on average, and anion vacancies' 0.2 eV."}, "notes": ["Charges from +2 to −2 were calculated, in a supercell of 48 atoms whose images lie 11.0 Å apart. There, at one mean-value k-point, away from Γ, VASP relaxed 14 defect structures with PBEsol, and then, with r²SCAN+rVV10, the best at each charge that the defect held. A relaxation stops, often at its first step in the second functional, once it is predicted to gain under 4 meV more in the first or 8 meV in the second, and that gain is counted. One that runs out of steps may have up to 50 meV left. The size correction (after Kumagai and Oba) uses a static permittivity of 12.2 to 12.3 by axis.", "An electron that might trap itself beside it wasn't sought. Only the nearest neighbours are listed, so longer bonds may be left out.", "The remaining notes are on the crystal's structure and ground state.", "The gap in r²SCAN+rVV10 is typically 20 to 30% too narrow, by our tests."], "structure": {"cell": {"a": 5.871, "c": 11.689}, "sites": [["In", "4a", 0, 0, 0], ["Al", "4b", 0, 0, 0.5], ["As", "8d", 0.2761, 0.25, 0.125]], "relaxed_in": "r²SCAN+rVV10", "starting_structure": "a calculated one from the Alexandria database"}, "values": {"host_band_gap_eV": 1.79, "stable_charges": [0], "transition_levels": []}, "ground_state": {"method": "r²SCAN+rVV10", "program": "our DFT code", "energy_above_hull_meV_per_atom": 0, "magnetic_order": "none"}, "notes_on_the_results": {"notes": ["VASP then ran DD-RSH-CAM on one of the defect's structures and on the perfect cell, with the atoms held. Those are the states that were stable in r²SCAN or might become so, and the hybrid hasn't tested any other charge. The valence-band top is the perfect cell's highest level, moved by r²SCAN's step from its k-point to the true top, and the gap of 1.8 eV is DD-RSH-CAM's by our DFT code. DD-RSH-CAM's share of exact exchange falls from 100% at short range to 10% at long range, which is the inverse of the crystal's electronic permittivity, and is half way between at 0.4 Å.", "The defect is neutral at every Fermi level, with no level found in the gap. No positive state was found to be stable in the gap. No negative state was found to be stable in the gap.", "Counting from the valence-band top, the study from r²SCAN+rVV10's energies, in HSE06's gap of 1.6 eV, has no level in the gap.", "At a charge of 0, it has 4 As at 2.61 Å, where Al had 4 As at 2.45 Å.", "The remaining notes are on the crystal's structure and ground state.", "An estimate puts this formula's other structure higher. It rests on a stored DFT result in our DFT code's r²SCAN, shifted by a fit to the scale of our DFT code's r²SCAN+rVV10. Only the shift depends on a structure that a learned potential relaxed."]}, "run_times": {"this_property": ["Our DFT code, r²SCAN DFPT permittivity and Born charges with their ground state (8 atoms, 147 k-points, 8×8×8 k-mesh for the density and further k-points of its own for the field's response): 35 s on 16 vCPUs (AMD EPYC).", "Our DFT code, RPA@r²SCAN dielectric matrix at one q-point with its ground state (8 atoms, 4 k-points, 840 empty bands, 150 eV screening cutoff): 10 s on 16 vCPUs (AMD EPYC).", "Our DFT code, DD-RSH-CAM single point (8 atoms, 75 k-points): 41 s on 16 vCPUs (AMD EPYC).", "Our DFT code, DD-RSH-CAM's screened stand-in single point with band energies (8 atoms, 75 k-points, bands at 3 k-points): 46 s on 16 vCPUs (AMD EPYC).", "Our DFT code, r²SCAN single point, 2 runs (8 atoms): 7 s (75 k-points) and 9 s (200 k-points) on 4 vCPUs (AMD EPYC).", "Our DFT code, r²SCAN single point with band energies, 3 runs (8 atoms): from 5 s (5×5×5 k-mesh, bands at 4 k-points) to 12 s (75 k-points, bands at 49 k-points) on 4 vCPUs (AMD EPYC), summing to 26 s.", "Our DFT code, HSE06 single point with band energies (8 atoms, 75 k-points, bands at 3 k-points): 39 s on 16 vCPUs (AMD EPYC).", "Our DFT code, r²SCAN DFPT Γ-point phonons, permittivity and Born charges with their ground state (8 atoms, 147 k-points, 8×8×8 k-mesh for the density and further k-points of its own for the field's response): 49 s on 16 vCPUs (AMD EPYC).", "pydefect, finite-size charge corrections, 14 runs: 2 to 3 s each on 4 vCPUs (Intel Xeon), summing to 29 s.", "Its runs, timed or not, include those on the perfect crystal, and the semilocal search for the defect's structures."]}}